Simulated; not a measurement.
{"material": "amorphous Mg₂₈Ta₂₆Hf₂₄Al₂₂ oxide", "family": "amorphous high-κ oxides", "design": {"base": "Ta", "second": "Hf", "second_percent": 24, "third": "Al", "third_percent": 22, "fourth": "Mg", "fourth_percent": 28, "nitrogen": 0}, "nominal_atomic_percent": {"Al": 8.03, "Hf": 8.76, "Mg": 10.22, "O": 63.5, "Ta": 9.49}, "method": "One cell of this glass, which learned potentials quenched from the melt and DFT then relaxed. One cell's values scatter about the glass's. Springs kept the hot anions from pairing. So fast a quench leaves more disorder than a real glass has, and the composition may really crystallise or unmix. VASP then calculated the cells in r²SCAN+rVV10 at one k-point, without spin. A cell counts as relaxed if no force is over 0.15 eV/Å. A learned potential proposes how the ions follow a strain or a field, and directions in which it slides are pinned. That can leave one cell's modulus a fifth too high. The moduli are Voigt's averages, an upper bound. Neighbours are counted within 1.32 times the cation's usual distance to its three nearest anions, and their means are over the cations. The mean bond length averages each kind of bond's median. The formation energy is from the elements' crystals and molecules, whose runs had their own cutoff and k-meshes, with no correction. The electrons' responses are plain r²SCAN's. The spectrum is of independent electrons on a finer mesh, with the empty bands raised by HSE06's shift. Tauc's line is fitted where α is 30,000 to 200,000 per cm, and no gap is given where it ends well below the cells' lowest transitions. The index is at 633 nm, from ε∞ in a finite field, with that spectrum's dispersion.", "check_against_measurements": {"summary": "Against measurements on dense films and bulk glasses of oxides and oxynitrides, this method's mean error, and its root-mean-square error in a change, were: density 1% low and 5% (45 cases); Young's modulus 18% low and 21% (29 cases); index 1% high and 3% (34 cases); dielectric constant κ 3% low and 37% (76 cases); Tauc gap 13% low and 23% (31 cases, and 1 with no value). Over amorphous materials of all sorts, they were 1% high and 2% for 50 bond lengths, and 1% high and 13% for 53 coordination numbers. No formation energy or thermal conductivity was compared.", "properties": {"density": {"bar": "met", "least_change_taken_as_resolved": "12%"}, "Young's modulus": {"bar": "missed, with an error in a change of 21% (23% among films), against a bar of 11% and 64% for predicting no change", "least_change_taken_as_resolved": "26%"}, "refractive index": {"bar": "missed, with an error in a change of 4.1% among films, against a bar of 3.5% and 19% for predicting no change", "least_change_taken_as_resolved": "7%"}, "dielectric constant κ": {"bar": "missed, with an error in a change of 37% (45% among films), against a bar of 15% and 90% for predicting no change", "least_change_taken_as_resolved": "57%"}, "Tauc gap": {"bar": "missed, with an error in a change of 23%, against a bar of 9% and 39% for predicting no change", "least_change_taken_as_resolved": "26%"}, "mean bond length": {"bar": "missed, with an error in a change of 2.7% among films, against a bar of 2% and 22% for predicting no change", "least_change_taken_as_resolved": "4%"}, "mean coordination number": {"bar": "missed, with an error in a change of 13% (15% among films), against a bar of 10% and 69% for predicting no change", "least_change_taken_as_resolved": "17%"}}}, "atoms_in_the_cell": {"Al": 8, "Hf": 9, "Mg": 11, "O": 66, "Ta": 10}, "density_g_per_cm3": 6.756, "youngs_modulus_gpa": 135.88, "mean_coordination": 5.579, "mean_bond_length_angstrom": 2.018, "formation_energy_ev_per_atom": -3.251, "static_dielectric_constant": 15.925, "refractive_index": 1.963, "tauc_gap_ev": 5.154, "bulk_modulus_gpa": 101.595, "shear_modulus_gpa": 53.199, "electronic_dielectric_constant": 3.737, "hse06_gap_between_levels_at_gamma_ev": 5.188, "failures": [], "structure_from_the_learned_potential": {"cubic_cell_side_angstrom": 10.706, "positions_angstrom": {"Al": [[7.742, 5.587, 8.697], [7.68, 5.974, 4.697], [2.937, 0.219, 1.251], [8.826, 8.062, 6.749], [10.628, 7.076, 4.807], [0.064, 7.473, 9.921], [4.515, 7.344, 8.737], [6.221, 8.136, 2.39]], "Hf": [[9.6, 3.07, 7.445], [7.453, 8.282, 9.584], [8.269, 2.426, 4.458], [9.727, 0.047, 9.381], [3.311, 2.124, 6.859], [7.614, 0.568, 1.362], [0.375, 0.136, 5.722], [1.395, 2.773, 10.15], [2.941, 7.355, 1.059]], "Mg": [[0.342, 8.871, 2.05], [4.35, 5.66, 2.919], [9.006, 3.324, 0.437], [5.481, 10.642, 9.131], [6.471, 2.827, 7.852], [1.267, 8.249, 7.244], [8.559, 9.299, 3.932], [6.344, 3.652, 2.721], [5.536, 5.339, 10.519], [3.623, 2.643, 3.392], [0.888, 4.79, 2.272]], "O": [[1.699, 4.813, 9.991], [3.965, 0.66, 2.598], [2.209, 8.462, 2.728], [2.676, 4.283, 6.118], [6.195, 6.364, 8.95], [9.332, 10.328, 2.25], [4.557, 3.406, 1.798], [6.648, 9.833, 2.833], [5.375, 3.453, 9.632], [0.421, 1.07, 3.88], [8.578, 7.054, 8.223], [2.486, 3.171, 8.42], [3.957, 1.488, 5.003], [9.34, 1.28, 0.286], [7.987, 4.12, 7.876], [1.578, 7.315, 5.531], [6.503, 1.686, 3.515], [0.409, 5.413, 4.218], [4.553, 9.241, 4.55], [9.06, 6.624, 5.597], [3.146, 1.739, 0.246], [10.345, 8.85, 6.265], [9.705, 0.953, 7.521], [8.037, 9.999, 10.495], [0.878, 6.717, 8.501], [3.714, 5.993, 7.649], [6.095, 0.278, 5.82], [0.986, 7.545, 0.67], [9.946, 3.16, 5.357], [6.887, 0.926, 8.298], [2.633, 5.671, 1.995], [1.397, 1.99, 6.148], [7.951, 5.012, 10.388], [6.981, 2.552, 0.975], [1.03, 0.827, 9.608], [4.8, 4.201, 4.189], [7.472, 7.072, 3.226], [7.681, 4.306, 4.083], [10.125, 8.125, 3.537], [1.86, 3.367, 3.585], [3.889, 6.557, 4.777], [6.861, 7.772, 0.777], [6.364, 5.323, 1.649], [4.6, 7.558, 2.348], [4.039, 6.636, 10.287], [7.681, 9.017, 5.796], [6.344, 5.881, 5.881], [8.912, 2.19, 2.554], [1.497, 10.31, 7.362], [4.917, 3.405, 6.846], [5.683, 0.513, 0.3], [10.224, 3.107, 9.358], [5.644, 8.775, 8.869], [8.458, 9.512, 8.102], [0.406, 4.509, 7.131], [9.163, 7.303, 0.004], [3.145, 9.626, 0.068], [0.255, 9.158, 9.384], [8.962, 0.386, 5.065], [3.034, 8.483, 8.356], [0.563, 2.879, 1.308], [3.787, 0.66, 8.33], [9.565, 5.099, 1.781], [1.212, 10.697, 1.526], [7.781, 2.198, 6.396], [1.95, 9.84, 4.961]], "Ta": [[7.76, 0.124, 6.706], [1.967, 5.126, 8.157], [5.203, 0.276, 4.146], [2.878, 8.307, 4.43], [8.136, 6.158, 1.288], [4.64, 5.139, 5.857], [10.565, 1.193, 2.162], [1.035, 3.877, 5.145], [2.392, 10.182, 8.991], [5.082, 2.344, 0.364]]}}, "structure_relaxed_by_dft": {"cubic_cell_side_angstrom": 10.679, "positions_angstrom": {"Al": [[7.727, 5.569, 8.68], [7.661, 5.965, 4.703], [2.927, 0.188, 1.266], [8.827, 8.036, 6.748], [10.604, 7.063, 4.783], [0.038, 7.454, 9.862], [4.513, 7.339, 8.708], [6.182, 8.131, 2.411]], "Hf": [[9.577, 3.051, 7.415], [7.442, 8.26, 9.572], [8.238, 2.426, 4.447], [9.69, 0.074, 9.352], [3.301, 2.095, 6.864], [7.588, 0.564, 1.362], [0.398, 0.127, 5.69], [1.394, 2.778, 10.125], [2.906, 7.341, 1.043]], "Mg": [[0.295, 8.845, 2.002], [4.362, 5.622, 2.878], [8.974, 3.334, 0.425], [5.503, 10.626, 9.105], [6.464, 2.813, 7.842], [1.332, 8.24, 7.167], [8.542, 9.278, 3.912], [6.315, 3.643, 2.716], [5.527, 5.318, 10.477], [3.612, 2.627, 3.388], [0.876, 4.778, 2.274]], "O": [[1.68, 4.816, 9.968], [3.958, 0.644, 2.605], [2.172, 8.498, 2.666], [2.671, 4.291, 6.115], [6.188, 6.36, 8.918], [9.307, 10.289, 2.227], [4.522, 3.394, 1.792], [6.634, 9.823, 2.849], [5.355, 3.442, 9.602], [0.439, 1.072, 3.86], [8.6, 7.026, 8.228], [2.491, 3.171, 8.406], [3.932, 1.483, 5.001], [9.307, 1.295, 0.286], [7.971, 4.107, 7.861], [1.599, 7.28, 5.461], [6.469, 1.693, 3.528], [0.383, 5.396, 4.2], [4.565, 9.208, 4.568], [9.049, 6.605, 5.596], [3.118, 1.702, 0.248], [10.347, 8.813, 6.23], [9.705, 0.939, 7.474], [8.015, 9.979, 10.467], [0.887, 6.726, 8.447], [3.728, 5.987, 7.623], [6.051, 0.283, 5.873], [0.96, 7.499, 0.642], [9.913, 3.145, 5.336], [6.955, 0.936, 8.336], [2.621, 5.664, 2.005], [1.389, 1.999, 6.138], [7.887, 5.004, 10.38], [6.948, 2.55, 0.987], [1.012, 0.844, 9.553], [4.8, 4.167, 4.18], [7.426, 7.059, 3.242], [7.668, 4.31, 4.059], [10.078, 8.086, 3.499], [1.864, 3.364, 3.572], [3.902, 6.52, 4.75], [6.824, 7.766, 0.8], [6.295, 5.328, 1.665], [4.54, 7.582, 2.39], [4.04, 6.626, 10.26], [7.678, 8.985, 5.78], [6.348, 5.859, 5.902], [8.869, 2.167, 2.547], [1.526, 10.301, 7.333], [4.904, 3.371, 6.833], [5.66, 0.493, 0.314], [10.186, 3.097, 9.335], [5.643, 8.764, 8.834], [8.457, 9.47, 8.077], [0.404, 4.491, 7.116], [9.125, 7.288, 0.03], [3.139, 9.568, 0.08], [0.245, 9.155, 9.377], [8.938, 0.378, 5.038], [3.033, 8.464, 8.325], [0.552, 2.892, 1.306], [3.798, 0.665, 8.333], [9.523, 5.075, 1.786], [1.19, 10.667, 1.485], [7.763, 2.187, 6.382], [1.968, 9.788, 4.938]], "Ta": [[7.754, 0.111, 6.689], [1.969, 5.128, 8.125], [5.193, 0.275, 4.164], [2.906, 8.258, 4.346], [8.092, 6.151, 1.317], [4.639, 5.114, 5.844], [10.537, 1.199, 2.141], [1.032, 3.867, 5.134], [2.38, 10.158, 8.991], [5.057, 2.327, 0.363]]}}, "run_times": ["melt and quench on the learned potential PET-MAD-S 1.6 (with VASP's single points, to correct its pressure), 6 runs (101 to 104 atoms): 3,559 to 6,380 s each on 4 vCPUs (Intel Xeon).", "r²SCAN+rVV10 relaxation in VASP, 6 runs (101 to 104 atoms): 310 to 1,341 s each on 16 vCPUs (AMD EPYC, Intel Xeon).", "r²SCAN response to a field in VASP, 4 runs (101 to 104 atoms): 719 to 1,993 s each on 16 vCPUs (AMD EPYC, Intel Xeon).", "r²SCAN+rVV10 force constants in VASP, 4 runs (101 to 104 atoms): 396 to 773 s each on 16 vCPUs (AMD EPYC, Intel Xeon).", "r²SCAN+rVV10 elastic constants in VASP, 6 runs (101 to 104 atoms): 601 to 1,327 s each on 16 vCPUs (AMD EPYC, Intel Xeon).", "HSE06 levels in VASP, 4 runs (101 to 104 atoms): 157 to 236 s each on 16 vCPUs (AMD EPYC, Intel Xeon).", "r²SCAN optical spectrum in VASP, 4 runs (101 to 104 atoms): 569 to 696 s each on 16 vCPUs (AMD EPYC, Intel Xeon)."]}